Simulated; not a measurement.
{"property": "formation energy and charge levels of a defect in a 2D semiconductor or insulator", "host": "monolayer WSe₂ (2H)", "formula": "WSe2", "defect": "H on a site of Se beside a vacancy on a site of Se in the same plane of atoms", "symbol": "H_Se–v_Se", "series": ["Atoms on a site of Se, beside a vacancy on a site of Se in the same plane of atoms, in monolayer WSe₂, with what is put in changing", "Monolayers with H on the site of an anion beside a vacancy on the site of an anion in the same plane of atoms, with the host changing"], "method": "Plane-wave PAW DFT in our DFT code, on a free-standing monolayer that repeats only in its plane, with no symmetry and no vibrations. r²SCAN+rVV10 made 87 rough relaxations in a cell of 48 sites at one k-point, from different sites, remade bonds, random moves and net spins, and from the lowest neutral shapes among 120 relaxations in a learned potential. The search had no starts from the learned potential PET-MAD. In 3,051 other cases its starts gave a neutral form over 0.1 eV (4% of a typical gap) below the other first starts' in 1.0%, and such a form of another defect in 2.4%. That test covered only neutral states. r²SCAN+rVV10 relaxed the lowest few at each charge in the main cell of 108 sites at Γ, and HSE06, which has no dispersion here, relaxed the lowest few of those, and each charge's shape at the next. r²SCAN+rVV10 also tried HSE06's lowest. rev-vdW-DF2 relaxed only r²SCAN+rVV10's lowest, or failing that HSE06's. Each of these three functionals has its own lattice, which is held. Forces were brought under 0.025 eV/Å. The charges from −2 to +2 were tried. The screened hybrid is a single point on HSE06's structure. It is r²SCAN with a share of exact exchange that follows the sheet's calculated screening, from 6% at short range to 100% at long range. Spin–orbit coupling is only in the values that name it, which are single points with any moment along the normal. Each listed charge's lowest state in the main cell was tested by our DFT code's search for lower electronic states. A charged cell is corrected to a lone defect by our own form of the dielectric-slab correction (after Komsa and others, Phys. Rev. X 4, 031044), with r²SCAN+rVV10's static polarisabilities and the far atoms' potentials.", "lab_check_and_known_error": "This kind missed its lab check for levels, sites and ionisation energies, and passed it for the type of doping. The levels were measured by tunnelling in Mo and W dichalcogenides on substrates, while these sheets are free, and are themselves uncertain by 0.1 to 0.35 eV. With spin–orbit shifts added, HSE06's one-electron levels missed 21 measured depths by 0.30 eV on average (14% of the gap, against a mark of 10%), mostly by being shallower, and ordered 87% of clearly different pairs rightly. Its charge transition levels missed 12 by 0.29 eV (15%), the screened hybrid's by 0.27 (14%), and both ordered only 55% rightly. HSE06 had the measured type of doping in 24 of 26 cases, and the site, shape or spin in 10 of 14, some of them measured on thicker crystals, and two hosts' ionisation energies missed by 3% on average. Before doubtful measurements were set aside those were 25 of 29, 10 of 15 and, for three hosts, 6%. No formation energy was checked against a measurement. In r²SCAN+rVV10, and mostly in Mo and W dichalcogenides, a cell about twice as large moved formation energies and levels by 0.02 eV on average (under 1% of the mean energy or gap), though a shallow carrier's can move by 0.2. In that functional VASP repeated 49 formation energies to 0.02 eV on average (0.7% of their mean size), and 99 levels to under 0.01 eV (0.3% of the gap). In 59 cases from across this kind, a search with three times the starts found an HSE06 state that was over 0.1 eV lower (4% of a typical gap) at 10 of 195 charges, by up to 0.85 eV, though at none in a Mo or W dichalcogenide.", "definitions": "A defect counts as named while its guests stay near their sites and no other atom leaves its own by most of a bond. Other defects of the same atoms, such as swaps, weren't searched in full. Charge transition levels are thermodynamic, between the lowest shapes and spins found at each charge, and include the weakly screened energy of charging a sheet in vacuum. Of the band gaps, only the screened hybrid's and G₀W₀'s have that energy too, so a level just beyond another method's edge (a negative depth) can be inside a free sheet's gap. The screened hybrid's depths can be a few tenths of an eV too large, as its gap is mostly wider than G₀W₀'s and lacks spin–orbit coupling. A substrate or a dielectric would narrow the gap, and make donors and acceptors shallower. A carrier spreads over the cell if its mean weight on the outer half of the atoms is over 60% of that on all. A charge that is only such a carrier isn't counted, and a method that doesn't hold a charge has no value for its levels. A defect that is positive at mid-gap acts as a donor, and one that is negative as an acceptor, while a neutral one may still be a deep trap. There two charges are given where a level lies within 0.1 eV, and a neutral defect's spread carrier counts as given up. The screening length is 2π times the in-plane polarisability. One-electron levels are Kohn–Sham eigenvalues above that method's valence band, aligned by the far atoms with no charge correction. They're among the ten bands on either side of the last filled one, less those that spread over the cell. Without spin or spin–orbit coupling each holds two electrons. HSE06's solid reservoirs have r²SCAN+rVV10's cells, which are scaled to its own minimum unless they hold layers, chains or molecules. In a limit that is rich in one of the host's elements, the monolayer sets the other's, and no further compound is considered. A method in which the monolayer is unstable against its elements has no such limits. Heights count from the bent sheet, and nearest atoms are in Å from the defect's middle, with z along the normal. Moments are Hirshfeld's. A small v is a vacancy.", "notes": ["At the charge +2, r²SCAN+rVV10 didn't hold a further hole at the defect."], "host_values": {"lattice_constants_Å": {"HSE06": [3.287], "r²SCAN+rVV10": [3.299], "rev-vdW-DF2": [3.304]}, "bonds_in_HSE06_Å": {"W–Se": [2.52]}, "band_gap_eV": {"HSE06": 2.08, "screened hybrid": 2.58, "r²SCAN+rVV10": 1.7, "rev-vdW-DF2": 1.6, "r²SCAN+rVV10 with spin–orbit coupling": 1.41, "G₀W₀ from r²SCAN, on HSE06's structure": 2.35}, "valence_band_from_the_vacuum_eV": {"HSE06": -5.47, "screened hybrid": -5.77, "r²SCAN+rVV10": -5.34, "rev-vdW-DF2": -5.31, "r²SCAN+rVV10 with spin–orbit coupling": -5.09}, "static_screening_length_in_r²SCAN+rVV10_Å": 44.1, "formation_energy_eV_per_formula_unit": {"HSE06": -1.94, "r²SCAN+rVV10": -1.62, "rev-vdW-DF2": -1.48}}, "formation_energy_when_neutral_eV": {"from H₂ gas and solid Se (P3_121)": {"HSE06": 5.45, "r²SCAN+rVV10": 5.37, "rev-vdW-DF2": 5.07}, "on the two limits": "They are lower bounds, since a guest's own compounds with the host's elements may form first, which can raise them by several eV.", "W-rich, with H from H₂ gas": {"HSE06": 3.51, "r²SCAN+rVV10": 3.75, "rev-vdW-DF2": 3.59}, "Se-rich, with H from H₂ gas": {"HSE06": 5.45, "r²SCAN+rVV10": 5.37, "rev-vdW-DF2": 5.07}}, "energy_to_part_it_into_its_two_neutral_defects_eV": {"HSE06": 0.1, "r²SCAN+rVV10": 0.14, "rev-vdW-DF2": 0.15}, "charge_with_the_Fermi_level_at_mid_gap": {"HSE06": "0", "screened hybrid": "0", "r²SCAN+rVV10": "0", "rev-vdW-DF2": "0"}, "charges_stable_within_the_gap": {"HSE06": [1, 0, -1], "screened hybrid": [1, 0, -1]}, "charge_transition_levels": [{"transition": "(+1/0)", "from_the_vacuum_eV": {"HSE06": -5.01, "screened hybrid": -5.04, "r²SCAN+rVV10": -5.04, "rev-vdW-DF2": -5.03, "r²SCAN+rVV10 with spin–orbit coupling": -5.02}, "above_the_valence_band_eV": {"HSE06": 0.46, "screened hybrid": 0.73, "r²SCAN+rVV10": 0.3, "rev-vdW-DF2": 0.28, "r²SCAN+rVV10 with spin–orbit coupling": 0.07}, "below_the_conduction_band_eV": {"HSE06": 1.61, "screened hybrid": 1.85, "r²SCAN+rVV10": 1.4, "rev-vdW-DF2": 1.32, "r²SCAN+rVV10 with spin–orbit coupling": 1.34}}, {"transition": "(0/-1)", "from_the_vacuum_eV": {"HSE06": -4.05, "screened hybrid": -4.09, "r²SCAN+rVV10": -4.14, "rev-vdW-DF2": -4.22, "r²SCAN+rVV10 with spin–orbit coupling": -4.12}, "above_the_valence_band_eV": {"HSE06": 1.42, "screened hybrid": 1.68, "r²SCAN+rVV10": 1.21, "rev-vdW-DF2": 1.09, "r²SCAN+rVV10 with spin–orbit coupling": 0.96}, "below_the_conduction_band_eV": {"HSE06": 0.65, "screened hybrid": 0.9, "r²SCAN+rVV10": 0.49, "rev-vdW-DF2": 0.51, "r²SCAN+rVV10 with spin–orbit coupling": 0.45}}, {"transition": "(-1/-2)", "from_the_vacuum_eV": {"HSE06": -3.11, "screened hybrid": -3.14, "r²SCAN+rVV10": -3.13, "rev-vdW-DF2": -3.05, "r²SCAN+rVV10 with spin–orbit coupling": -3.12}, "above_the_valence_band_eV": {"HSE06": 2.36, "screened hybrid": 2.63, "r²SCAN+rVV10": 2.21, "rev-vdW-DF2": 2.27, "r²SCAN+rVV10 with spin–orbit coupling": 1.97}, "below_the_conduction_band_eV": {"HSE06": -0.29, "screened hybrid": -0.05, "r²SCAN+rVV10": -0.51, "rev-vdW-DF2": -0.67, "r²SCAN+rVV10 with spin–orbit coupling": -0.56}}], "agreement_of_the_methods": "HSE06, r²SCAN+rVV10 and rev-vdW-DF2 agree on the sign of the formation energy from the elements, and span 0.38 eV, or 7% of the largest. HSE06, screened hybrid, r²SCAN+rVV10 and rev-vdW-DF2 agree on its charge at mid-gap. From the vacuum, the 4 functionals' (+1/0) levels span 0.03 eV, or 1% of HSE06's gap. From the vacuum, the 4 functionals' (0/-1) levels span 0.17 eV, or 8% of HSE06's gap. From the vacuum, the 4 functionals' (-1/-2) levels span 0.09 eV, or 4% of HSE06's gap.", "states": [{"charge": 1, "method": "HSE06", "net_spin_μB": 0, "structure": "One H lies 0.80 Å inwards and 0.05 Å sideways from a site of Se, with 3 W at 1.98, 2.05 and 2.12 Å. A site of Se is empty, and around it W–W is 3.01, 3.04 and 3.13 Å, against 3.29 Å in the perfect sheet. The two sites are 3.29 Å apart, in one plane of atoms. The sheet bends by 0.1 Å across the cell.", "Bader_charges_e": ["H -0.45"], "one_electron_levels_in_the_gap_eV": {"HSE06": ["1.15: empty, 62% on W, 29% on Se, 9% on H", "1.19: empty, 64% on W, 29% on Se, 7% on H", "1.57: empty, 67% on W, 30% on Se", "1.90: empty, 73% on W, 25% on Se"], "r²SCAN+rVV10 with spin–orbit coupling": ["0.50 (×2): empty", "0.64 (×2): empty", "0.92 (×2): empty", "1.25 (×2): empty"]}, "charge_correction_eV": 0.73, "nearest_atoms": ["H 0.81 -1.40 0.73", "W 2.35 -0.55 -0.18", "W 0.84 -3.25 -0.16", "W -0.76 -0.41 -0.29", "W 0.69 2.23 -0.20", "W -2.34 2.29 -0.17", "Se 0.80 -1.46 -1.94", "Se -2.23 -1.28 1.53", "Se 2.23 1.27 1.54", "Se 0.76 4.09 1.54", "Se -3.95 1.41 1.57", "Se 3.98 -1.43 1.56", "Se -0.74 -4.18 1.58", "Se -2.40 4.14 1.55", "Se 2.43 -4.20 1.57", "Se -0.85 1.40 -1.98", "W -2.37 -3.27 -0.08", "W 4.08 -3.32 -0.09"]}, {"charge": 0, "method": "HSE06", "net_spin_μB": 1, "structure": "One H lies 0.67 Å inwards and 0.44 Å sideways from a site of Se, with 2 W at 1.88 and 1.90 Å. From it, that site's other neighbours are 1 W at 2.69 Å. A site of Se is empty, and around it W–W is 2.95, 3.02 and 3.06 Å, against 3.29 Å in the perfect sheet. The two sites are 3.29 Å apart, in one plane of atoms. The sheet bends by 0.2 Å across the cell.", "largest_moments_μB": ["W 0.62", "W 0.06", "W 0.06", "W -0.05"], "Bader_charges_e": ["H -0.42"], "one_electron_levels_in_the_gap_eV": {"HSE06": ["0.42: up, filled, 63% on W, 31% on Se, 6% on H", "1.52: up, empty, 65% on W, 28% on Se, 7% on H", "1.75: up, empty, 68% on W, 31% on Se", "1.52: down, empty, 65% on W, 28% on Se, 7% on H", "1.61: down, empty, 65% on W, 30% on Se, 5% on H", "1.96: down, empty, 64% on W, 34% on Se"], "r²SCAN+rVV10 with spin–orbit coupling": ["0.25: filled", "0.80: empty", "0.92: empty", "1.03: empty", "1.10: empty", "1.23: empty"]}, "nearest_atoms": ["H 0.99 -1.56 0.86", "W 0.71 -3.12 -0.15", "W 2.17 -0.46 -0.15", "W 0.47 2.41 -0.22", "W -2.54 2.46 -0.23", "W -0.97 -0.16 -0.34", "Se 0.61 -1.31 -1.91", "Se 3.81 -1.31 1.58", "Se 2.28 -4.08 1.58", "Se -2.39 -1.09 1.50", "Se 2.00 1.41 1.52", "Se 0.56 4.25 1.53", "Se -0.91 -4.01 1.58", "Se -4.13 1.57 1.53", "Se -2.58 4.30 1.52", "W 3.91 -3.18 -0.09", "Se -1.04 1.62 -2.05"]}, {"charge": -1, "method": "HSE06", "net_spin_μB": 0, "structure": "One H lies 0.69 Å inwards and 0.50 Å sideways from a site of Se, with 2 W at 1.84 and 1.94 Å. From it, that site's other neighbours are 1 W at 2.60 Å. A site of Se is empty, and around it W–W is 2.86, 2.93 and 3.19 Å, against 3.29 Å in the perfect sheet. The two sites are 3.29 Å apart, in one plane of atoms. Of the host's atoms, these have drawn together: W–W from 3.29 to 2.86 Å, W–W from 3.29 to 2.92 Å and W–W from 3.29 to 2.93 Å. The sheet bends by 0.2 Å across the cell.", "Bader_charges_e": ["H -0.40"], "one_electron_levels_in_the_gap_eV": {"HSE06": ["0.63: filled, 66% on W, 29% on Se, 5% on H", "1.86: empty, 66% on W, 28% on Se, 6% on H"], "r²SCAN+rVV10 with spin–orbit coupling": ["0.45 (×2): filled", "1.18 (×2): empty", "1.38 (×2): empty"]}, "charge_correction_eV": 0.75, "nearest_atoms": ["H 0.98 -1.62 0.83", "W 0.74 -3.12 -0.19", "W 2.15 -0.44 -0.18", "W 0.41 2.56 -0.24", "W -0.74 -0.06 -0.35", "W -2.52 2.59 -0.24", "Se 0.66 -1.31 -1.97", "Se 2.30 -4.04 1.56", "Se 1.89 1.43 1.49", "Se -2.27 -0.99 1.45", "Se 3.80 -1.26 1.56", "Se -0.87 -3.97 1.57", "Se -4.09 1.67 1.53", "Se 0.55 4.35 1.53", "Se -2.56 4.39 1.52", "W 3.93 -3.14 -0.11", "Se -1.06 1.68 -2.05", "W -2.51 -3.06 -0.08", "Se 2.34 -4.14 -1.79"], "next_states_found": [{"higher_by_eV": {"HSE06": 0.13}, "net_spin_μB": 2, "structure": "One H lies 0.80 Å inwards and 0.26 Å sideways from a site of Se, with 2 W at 1.90 and 1.96 Å. From it, that site's other neighbours are 1 W at 2.45 Å. A site of Se is empty, and around it W–W is 3.00 and 3.06 (×2) Å, against 3.29 Å in the perfect sheet. The two sites are 3.29 Å apart, in one plane of atoms. The sheet bends by 0.2 Å across the cell."}]}, {"charge": -2, "method": "HSE06", "net_spin_μB": 1, "structure": "One Se lies 0.07 Å beyond the sheet's outer plane of atoms, in a hollow, with 3 W at 2.52, 2.55 and 2.58 Å. One H lies 0.66 Å inwards and 0.66 Å sideways from a site of Se, with 2 W at 1.78 and 1.95 Å. From it, that site's other neighbours are 1 W at 2.71 Å. A site of Se is empty, and around it W–W is 2.80, 2.83 and 3.25 Å, against 3.29 Å in the perfect sheet. A site of Se is empty, and around it W–W is 3.54 (×2) and 3.66 Å, against 3.29 Å in the perfect sheet. Of the host's atoms, these have drawn together: W–W from 3.29 to 2.80 Å, W–W from 3.29 to 2.83 Å and W–W from 3.29 to 2.84 Å. The sheet bends by 0.2 Å across the cell.", "largest_moments_μB": ["W 0.78", "W 0.08", "W 0.07", "W -0.06"], "Bader_charges_e": ["Se -0.69", "H -0.38"], "one_electron_levels_in_the_gap_eV": {"HSE06": ["0.13: up, filled, 68% on W, 31% on Se", "0.23: up, filled, 69% on W, 30% on Se", "0.52: up, filled, 67% on W, 32% on Se", "0.67: up, filled, 67% on W, 32% on Se", "2.04: up, empty, 68% on W, 26% on Se, 6% on H", "0.19: down, filled, 67% on W, 32% on Se", "0.26: down, filled, 70% on W, 30% on Se", "0.61: down, filled, 68% on W, 32% on Se", "1.95: down, empty, 65% on W, 30% on Se"], "r²SCAN+rVV10 with spin–orbit coupling": ["0.14: filled", "0.36: filled", "0.40: filled", "0.50: filled", "1.29: empty", "1.37: empty"]}, "charge_correction_eV": 3.01, "nearest_atoms": ["Se 0.00 0.26 1.58", "H 0.26 -2.34 0.87", "W -0.06 -3.73 -0.20", "W 1.32 -1.06 -0.15", "W -0.51 1.97 -0.19", "W -1.49 -0.65 -0.32", "W 3.15 1.98 -0.11", "W -3.34 2.03 -0.27", "Se 1.51 -4.63 1.56", "Se 3.00 -1.80 1.58", "Se -0.14 -1.90 -1.96", "Se -3.12 -1.60 1.43", "Se -1.68 -4.56 1.57", "Se -0.24 3.75 1.56", "Se -4.90 1.10 1.52", "Se 3.06 3.79 1.64", "Se 4.68 1.02 1.64", "Se -3.36 3.81 1.52", "Se 1.42 1.02 -1.63", "W 3.14 -3.71 -0.09", "Se -1.87 1.05 -2.06", "Se 1.56 -4.72 -1.79"], "next_states_found": [{"higher_by_eV": {"HSE06": 0.12}, "net_spin_μB": 1, "structure": "One H lies 0.79 Å inwards and 0.36 Å sideways from a site of Se, with 3 W at 1.81, 2.19 and 2.29 Å. A site of Se is empty, and around it W–W is 2.89, 3.16 and 3.23 Å, against 3.29 Å in the perfect sheet. The two sites are 3.28 Å apart, in one plane of atoms. Of the host's atoms, these have drawn together: W–W from 3.29 to 2.84 Å and W–W from 3.29 to 2.89 Å. The sheet bends by 0.2 Å across the cell."}, {"higher_by_eV": {"HSE06": 0.31}, "net_spin_μB": 3, "structure": "One Se lies 0.15 Å beyond the sheet's outer plane of atoms, in a hollow, with 3 W at 2.52 (×2) and 2.60 Å. One H lies 0.69 Å inwards and 0.56 Å sideways from a site of Se, with 2 W at 1.75 and 2.15 Å. From it, that site's other neighbours are 1 W at 2.66 Å. A site of Se is empty, and around it W–W is 2.81 and 3.17 (×2) Å, against 3.29 Å in the perfect sheet. A site of Se is empty, and around it W–W is 3.06, 3.35 and 3.39 Å, against 3.29 Å in the perfect sheet. Of the host's atoms, these have drawn together: W–W from 3.29 to 2.81 Å and W–W from 3.29 to 2.93 Å. The sheet bends by 0.2 Å across the cell."}]}], "lowest_neutral_shapes_of_the_search": [{"method": "r²SCAN+rVV10, roughly, in the small cell", "above_the_lowest_eV": 0.0, "net_spin_μB": 1, "structure": "One H lies 0.66 Å inwards and 0.45 Å sideways from a site of Se, with 2 W at 1.88 and 1.92 Å. From it, that site's other neighbours are 1 W at 2.71 Å. A site of Se is empty, and around it W–W is 2.95, 3.03 and 3.06 Å, against 3.30 Å in the perfect sheet. The two sites are 3.30 Å apart, in one plane of atoms."}, {"method": "r²SCAN+rVV10, roughly, in the small cell", "above_the_lowest_eV": 0.04, "net_spin_μB": 1, "structure": "One H lies 0.83 Å inwards and 0.06 Å sideways from a site of Se, with 3 W at 2.00, 2.02 and 2.11 Å. A site of Se is empty, and around it W–W is 3.01, 3.03 and 3.15 Å, against 3.30 Å in the perfect sheet. The two sites are 3.30 Å apart, in one plane of atoms."}, {"method": "r²SCAN+rVV10, roughly, in the small cell", "above_the_lowest_eV": 0.59, "net_spin_μB": 1, "structure": "One Se lies 0.08 Å beyond the sheet's outer plane of atoms, in a hollow, with 3 W at 2.52, 2.55 and 2.68 Å. One H lies 0.64 Å inwards and 0.67 Å sideways from a site of Se, with 2 W at 1.80 and 1.92 Å. From it, that site's other neighbours are 1 W at 2.81 Å. A site of Se is empty, and around it W–W is 2.80, 2.94 and 3.17 Å, against 3.30 Å in the perfect sheet. A site of Se is empty, and around it W–W is 3.53, 3.55 and 3.57 Å, against 3.30 Å in the perfect sheet. Of the host's atoms, these have drawn together: W–W from 3.30 to 2.80 Å and W–W from 3.30 to 2.94 Å."}], "run_times": ["r²SCAN+rVV10 single point in our DFT code (48 atoms): 18 s on 4 vCPUs (AMD EPYC).", "r²SCAN+rVV10 rough relaxations of the search, up to eight in turn, in our DFT code, 20 runs (47 atoms): 90 to 1,899 s each on 4 vCPUs (AMD EPYC 9755).", "relaxations with a learned potential, and not DFT (47 atoms): 6 s on one shared H100.", "r²SCAN+rVV10 single point in our DFT code, 6 runs (107 to 108 atoms): 47 to 193 s each on 16 vCPUs (AMD EPYC, AMD EPYC 9755, Intel Xeon 6975P-C).", "r²SCAN+rVV10 relaxation in our DFT code, 12 runs (107 atoms): 177 to 522 s each on 16 vCPUs (AMD EPYC 9755, Intel Xeon 6975P-C, Intel Xeon Platinum 8375C).", "HSE06 single point in our DFT code (108 atoms): 17 s on one H200.", "HSE06 relaxation in our DFT code, 14 runs (107 atoms): 16 to 49 s each on one H100.", "HSE06 search for a lower electronic state in our DFT code, 4 runs (107 atoms): 59 to 87 s each on one H100.", "r²SCAN+rVV10 search for a lower electronic state in our DFT code, 4 runs (107 atoms): 579 to 1,519 s each on 16 vCPUs (AMD EPYC 9755, Intel Xeon 6975P-C).", "screened hybrid single point in our DFT code (108 atoms): 36 s on one H200.", "screened hybrid single point with a search for a lower electronic state in our DFT code, 4 runs (107 atoms): 54 to 201 s each on one H100.", "rev-vdW-DF2 single point in our DFT code (108 atoms): 42 s on 16 vCPUs (AMD EPYC).", "rev-vdW-DF2 relaxation with a search for a lower electronic state in our DFT code, 4 runs (107 atoms): 137 to 579 s each on 16 vCPUs (AMD EPYC 9755, Intel Xeon 6975P-C).", "r²SCAN+rVV10 spin–orbit single point in our DFT code (108 atoms): 15 s on one H200.", "r²SCAN+rVV10 spin–orbit single point with a search for a lower electronic state in our DFT code, 4 runs (107 atoms): 25 to 53 s each on one H100."]}